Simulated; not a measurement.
{"formula": "Ir", "space_group": "P6_3/mmc", "property": "surface energy and work function", "of": {"face": "(1 0 -1 1)", "terminations": ["Ir, with Ir at 0.19 Å and Ir at 0.38 Å beneath it as cut", "Ir, with Ir at 0.95 Å and Ir at 1.14 Å beneath it as cut"]}, "method": {"name": "r²SCAN on a slab", "program": "dft", "known_error": "In our r²SCAN tests, work functions were 0.2 eV too low on average and up to 0.7 (37 faces of 16 crystals), and five elements' mean surface energies within 21% of measurement; compounds' are untested."}, "notes": ["The surface stress is rough: in our test on one face of a metal, it went from 0.8 to 1.9 N/m with the mesh and the thickness.", "The cut breaks 52.0 Ir–Ir (2.72 Å) bonds per nm², for the two new faces together.", "The slab's two sides differ, so its energy and stress are their means, and any pair of numbers is in the order of the terminations.", "The slab is bare and stoichiometric. A learned potential (PET-OMat) chose its cut and starting positions, from which r²SCAN relaxed it, with its middle held. A reconstruction may have been missed, and no other thickness was tried.", "The values leave out spin–orbit coupling."], "caution": "The crystal's structure or ground state is in some doubt; see the notes after the results.", "values": {"mean_surface_energy_J_per_m2": 2.74, "work_function_eV": [5.39, 5.43], "mean_tensile_surface_stress_averaged_over_directions_N_per_m": 4.0, "outer_atoms_move_out_from_slab_middle_A": [{"Ir": -0.15}, {"Ir": -0.19}]}, "measured": ["Measured on Ir (fcc, Fm-3m): work function 5.27 eV (298 K).", "Measured on Ir (Fm-3m): work function 5.3 eV (polycrystal, Richardson value with fitted prefactor, thermionic emission)."], "structure": {"cell": {"a": 2.721, "c": 8.878}, "sites": [["Ir", "2a", 0, 0, 0], ["Ir", "2c", "1/3", "2/3", 0.25]], "relaxed_in": "r²SCAN", "starting_structure": "a calculated one from the Open Quantum Materials Database", "slab": {"atoms": 28, "thickness_A": 15.9, "surface_cell": {"a": 2.72, "b": 9.29, "gamma": 81.6}}}, "ground_state": {"method": "r²SCAN", "program": "dft", "energy_above_hull_meV_per_atom": 40, "magnetic_order": "none"}, "notes_on_the_results": {"notes": ["Another cut of this face gives 2.75 J/m².", "The remaining notes are on the crystal's structure and ground state.", "Another structure of this formula, a measured one (COD 9008470) in space group Fm-3m, lies 40 meV per atom below the crystal."]}, "run_times": {"this_property": ["The learned potential PET-OMat, first guess at the structure, which DFT may not use (4 atoms): 7 s on 4 vCPUs (AMD EPYC).", "The learned potential PET-OMat, screening and relaxations of candidate slabs, 3 runs (at most 112 atoms): from 24 s (1 face) to 81 s (14 faces) on 16 vCPUs (Intel Xeon), summing to 2.3 min.", "r²SCAN relaxation in a fixed cell (8 atoms, 196 k-points, cell with vacuum, 5 steps): 39 s on 4 vCPUs (Intel Xeon).", "r²SCAN relaxation in a fixed cell, 3 runs (cell with vacuum): from 28 s (28 atoms, 70 k-points, 6 steps) to 3.1 min (56 atoms, 28 k-points, 5 steps) on 16 vCPUs, summing to 4.6 min.", "r²SCAN single point, 5 runs: from 21 s (4 atoms, 3,200 k-points) to 2.1 min (8 atoms, 1,740 k-points) on 4 vCPUs (Intel Xeon), summing to 5.2 min.", "r²SCAN single point, 3 runs (cell with vacuum): from 27 s (28 atoms, 140 k-points) to 3.6 min (56 atoms, 60 k-points) on 16 vCPUs, summing to 7.0 min.", "Together these used 4.1 vCPU-hours.", "These runs were for 4 cuts of its faces together."]}}